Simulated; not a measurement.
{"series": "Capture at the levels of P_Si–P_Si in β-Si₃N₄", "what_changes": "the charge", "about": "These values are gathered from the members' own records, and the series may have further members that aren't given here. A pair of members is compared in the methods that have both. The methods disagree on it if two put it in opposite orders, each by more than any stated margin, and it's otherwise too close to tell if one is within that margin. Signs are counted likewise. A percentage is null where the mean size is within the margin. Agreement between methods doesn't show that they're right.", "quantities": [{"quantity": "the level above the valence band, in eV", "methods_and_checks": ["DFT, in supercells of 120 to 224 sites, with the screened hybrid HSE06, r²SCAN with 1/ε∞ of exact exchange (DD-r²SCAN), the middle-range hybrid HISS and plain r²SCAN. Each has its own band edges and its own curves, along the line between the two charges' minima. A small v is a vacancy. HSE06's levels passed their lab check, missing 55 measured ones, mostly in Si, Ge and GaN, by 0.13 eV on average (10% of the gap), while HISS's and r²SCAN's failed it. HSE06's differences within a host missed by 0.14 eV, nearly their own mean size, its only three in oxides were about 0.4 eV too shallow, and no gate oxide or silicon nitride was checked."], "members": [{"member": "(+2/+1)", "note": "+1 is never the stable charge. Its own record has further notes.", "HSE06": 3.52, "DD-r²SCAN": 4.02, "HISS": 4.09, "r²SCAN": 2.81}, {"member": "(0/-1)", "note": "-1 is never the stable charge. Its own record has further notes. In P_Si–P_Si(0), P has left its site. In P_Si–P_Si(-1), P has left its site.", "HSE06": 4.86, "DD-r²SCAN": 5.36, "HISS": 5.44, "r²SCAN": 4.12}, {"member": "(-1/-2)", "note": "-1 is never the stable charge. Its own record has further notes. In P_Si–P_Si(-1), P has left its site. In P_Si–P_Si(-2), P has left its site.", "HSE06": 4.28, "DD-r²SCAN": 4.92, "HISS": 4.88, "r²SCAN": 3.68}], "agreement": {"margin": 0.03, "all methods": {"on_each_member's_sign": {"agree": 3, "disagree": 0}, "on_each_pair's_order": {"agree": 3, "disagree": 0}}, "DD-r²SCAN against HSE06": {"on_each_member's_sign": {"agree": 3, "disagree": 0}, "on_each_pair's_order": {"agree": 3, "disagree": 0}, "mean_difference": 0.547, "mean_absolute_difference_as_percent_of_the_mean_size": 13.0, "mean_absolute_difference_in_changes_between_members_as_percent_of_their_mean_size": 10.4}, "HISS against HSE06": {"on_each_member's_sign": {"agree": 3, "disagree": 0}, "on_each_pair's_order": {"agree": 3, "disagree": 0}, "mean_difference": 0.583, "mean_absolute_difference_as_percent_of_the_mean_size": 13.8, "mean_absolute_difference_in_changes_between_members_as_percent_of_their_mean_size": 2.2}, "r²SCAN against HSE06": {"on_each_member's_sign": {"agree": 3, "disagree": 0}, "on_each_pair's_order": {"agree": 3, "disagree": 0}, "mean_difference": -0.683, "mean_absolute_difference_as_percent_of_the_mean_size": 16.2, "mean_absolute_difference_in_changes_between_members_as_percent_of_their_mean_size": 10.4}}}, {"quantity": "the mean of the two charges' relaxation energies, in eV", "methods_and_checks": ["DFT, in supercells of 120 to 224 sites, with the screened hybrid HSE06, r²SCAN with 1/ε∞ of exact exchange (DD-r²SCAN), the middle-range hybrid HISS and plain r²SCAN. Each has its own band edges and its own curves, along the line between the two charges' minima. A small v is a vacancy. These missed their lab check: 20 in HSE06, mostly in GaN, were too large by 0.17 eV on average (53% of their mean), as an offset and not a factor, though changes within a host were good to 28%."], "members": [{"member": "(+2/+1)", "note": "+1 is never the stable charge. Its own record has further notes.", "HSE06": 1.58, "DD-r²SCAN": 1.77, "HISS": 1.82, "r²SCAN": 1.53}, {"member": "(0/-1)", "note": "-1 is never the stable charge. Its own record has further notes. In P_Si–P_Si(0), P has left its site. In P_Si–P_Si(-1), P has left its site. HSE06's, DD-r²SCAN's, HISS's and r²SCAN's rest on an extended curve.", "HSE06": 1.83, "DD-r²SCAN": 2.02, "HISS": 2.1, "r²SCAN": 1.75}, {"member": "(-1/-2)", "note": "-1 is never the stable charge. Its own record has further notes. In P_Si–P_Si(-1), P has left its site. In P_Si–P_Si(-2), P has left its site.", "HSE06": 1.31, "DD-r²SCAN": 1.36, "HISS": 1.39, "r²SCAN": 1.27}], "agreement": {"margin": 0.03, "all methods": {"on_each_member's_sign": {"agree": 3, "disagree": 0}, "on_each_pair's_order": {"agree": 3, "disagree": 0}}, "DD-r²SCAN against HSE06": {"on_each_member's_sign": {"agree": 3, "disagree": 0}, "on_each_pair's_order": {"agree": 3, "disagree": 0}, "mean_difference": 0.143, "mean_absolute_difference_as_percent_of_the_mean_size": 9.1, "mean_absolute_difference_in_changes_between_members_as_percent_of_their_mean_size": 26.9}, "HISS against HSE06": {"on_each_member's_sign": {"agree": 3, "disagree": 0}, "on_each_pair's_order": {"agree": 3, "disagree": 0}, "mean_difference": 0.197, "mean_absolute_difference_as_percent_of_the_mean_size": 12.5, "mean_absolute_difference_in_changes_between_members_as_percent_of_their_mean_size": 36.5}, "r²SCAN against HSE06": {"on_each_member's_sign": {"agree": 3, "disagree": 0}, "on_each_pair's_order": {"agree": 3, "disagree": 0}, "mean_difference": -0.0567, "mean_absolute_difference_as_percent_of_the_mean_size": 3.6, "mean_absolute_difference_in_changes_between_members_as_percent_of_their_mean_size": 7.7}}}, {"quantity": "the classical barrier to capturing an electron, in eV, where the level is in the gap and the curves give one under 2.5", "methods_and_checks": ["DFT, in supercells of 120 to 224 sites, with the screened hybrid HSE06, r²SCAN with 1/ε∞ of exact exchange (DD-r²SCAN), the middle-range hybrid HISS and plain r²SCAN. Each has its own band edges and its own curves, along the line between the two charges' minima. A small v is a vacancy. These missed their lab check: half of 16 in HSE06 were 0.12 to 2.3 eV where the measured activation energy is under 0.09, so a high one doesn't show that the real capture is slow."], "members": [{"member": "(+2/+1)", "note": "+1 is never the stable charge. Its own record has further notes. HSE06's is not found, as the level stops moving."}, {"member": "(0/-1)", "note": "-1 is never the stable charge. Its own record has further notes. In P_Si–P_Si(0), P has left its site. In P_Si–P_Si(-1), P has left its site. HSE06's, DD-r²SCAN's, HISS's and r²SCAN's rest on an extended curve.", "DD-r²SCAN": 0.01}, {"member": "(-1/-2)", "note": "-1 is never the stable charge. Its own record has further notes. In P_Si–P_Si(-1), P has left its site. In P_Si–P_Si(-2), P has left its site.", "HSE06": 0.01, "HISS": 0.05, "r²SCAN": 0.0}]}, {"quantity": "the classical barrier to capturing a hole, in eV, where the level is in the gap and the curves give one under 2.5", "methods_and_checks": ["DFT, in supercells of 120 to 224 sites, with the screened hybrid HSE06, r²SCAN with 1/ε∞ of exact exchange (DD-r²SCAN), the middle-range hybrid HISS and plain r²SCAN. Each has its own band edges and its own curves, along the line between the two charges' minima. A small v is a vacancy. These missed their lab check: half of 16 in HSE06 were 0.12 to 2.3 eV where the measured activation energy is under 0.09, so a high one doesn't show that the real capture is slow."], "members": [{"member": "(+2/+1)", "note": "+1 is never the stable charge. Its own record has further notes."}, {"member": "(0/-1)", "note": "-1 is never the stable charge. Its own record has further notes. In P_Si–P_Si(0), P has left its site. In P_Si–P_Si(-1), P has left its site."}, {"member": "(-1/-2)", "note": "-1 is never the stable charge. Its own record has further notes. In P_Si–P_Si(-1), P has left its site. In P_Si–P_Si(-2), P has left its site. HSE06's is over 2.5."}]}]}